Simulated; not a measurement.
{"material": "amorphous Ta₀.₇Si₀.₃O₂.₀₁N₀.₂₂ on GaN", "family": "amorphous insulators on GaN and silicon carbide", "design": {"channel": "GaN", "host": "Ta", "guest": "Si", "share": 0.3, "nitrogen": 0.1}, "what": "one cell of amorphous Ta₀.₇Si₀.₃O₂.₀₁N₀.₂₂", "formula": "Ta23N7O67Si10", "method": "Quenched from the melt with the learned potential PET-MAD, which also gave the vibrations, and relaxed with its cell in r²SCAN (our DFT code). The gap with vibrations is from one snapshot, so its difference from the gap at rest is noisy. A gap is at Γ. It passes over one filled level for every 20 anions, and up to as many empty ones that are spread over fewer than ten atoms. The optical permittivity is from r²SCAN in VASP.", "check_against_measurements": {"summary": "Barriers for holes were compared with 18 photoemission values from three groups, mostly of simple oxides on GaN. A change of insulator within one group's values was 0.63 eV off, against 1.03 eV for predicting no change, but among the metal oxides alone it was hardly better than predicting no change. Barriers for electrons failed the same check (1.6 eV off, no better than no change), and oxynitrides, the interface's own dipole and the other properties are unchecked.", "properties": {"barrier for holes": {"bar": "missed, with an error in a change of 0.63 eV, where 0.5 was allowed and predicting no change gives 1.03", "least_change_taken_as_resolved": "0.65 eV"}}, "failed": {"barrier for electrons": "an error in a change of 1.63 eV, against a bar of 0.50 and 1.60 for predicting no change"}}, "known_limit": "Against 12 measured cases on GaN and SiC, ten of this method's conduction edges were within about 0.8 eV, as often high as low. MgO's was about 3 eV too low, and that of an oxide of Al and Ti 1.5 eV too high. So a change in the barrier for electrons between insulators was no better than predicting none.", "caveats": ["By our own rule, a cell is partly crystallised if its cations' strongest Bragg peak is over half a perfect crystal's. Glassy ones have 0.15 to 0.4 of it, and some lie between.", "The hybrid's gaps of these glasses can miss those of real films by about 2 eV either way. Silica's is 9.9 eV against a measured 8.9 (Afanas'ev and Stesmans, 2000), and MgO's barriers on GaN are 2.3 eV for holes and 0.1 for electrons, against a measured 1.2 and 2.8 (Supardan and colleagues, 2019)."], "quench_ps": 13.8, "partly_crystallised": false, "density_g_cm3": 5.857, "optical_permittivity_zz": 3.599, "gap_ev": {"r2scan": 3.602, "hse06": 4.562, "dielectric_dependent_pbe0": 5.579, "dielectric_dependent_pbe0_with_vibrations": 5.322}, "cations": {"Si": {"anions_around": 4.0, "median_bond_angstrom": 1.625}, "Ta": {"anions_around": 5.565, "median_bond_angstrom": 1.957}}, "largest_force_left_ev_angstrom": 0.048, "structure_from_learned_potential": {"lattice_angstrom": [[11.648, 0.0, 0.0], [0.0, 11.648, 0.0], [0.0, 0.0, 11.648]], "sites_fractional": [["Si", 0.6516, 0.9767, 0.0497], ["O", 0.4402, 0.2651, 0.1154], ["O", 0.6107, 0.2105, 0.2577], ["Si", 0.6209, 0.9773, 0.4157], ["O", 0.1114, 0.5026, 0.7788], ["O", 0.3963, 0.2155, 0.3195], ["O", 0.5509, 0.0721, 0.063], ["O", 0.0136, 0.4175, 0.9762], ["O", 0.1675, 0.1058, 0.6416], ["O", 0.9848, 0.0794, 0.3062], ["O", 0.5761, 0.6462, 0.2769], ["O", 0.9267, 0.0618, 0.9835], ["O", 0.2222, 0.0718, 0.4204], ["O", 0.2843, 0.3748, 0.3925], ["Ta", 0.1598, 0.1081, 0.2741], ["Si", 0.434, 0.5949, 0.5861], ["O", 0.2271, 0.7771, 0.7556], ["O", 0.8619, 0.563, 0.613], ["Si", 0.5467, 0.5316, 0.3505], ["Ta", 0.102, 0.8629, 0.134], ["O", 0.0937, 0.715, 0.5799], ["Si", 0.7726, 0.8872, 0.8366], ["Ta", 0.9605, 0.6415, 0.5144], ["O", 0.7793, 0.284, 0.3841], ["O", 0.2953, 0.5685, 0.623], ["O", 0.8732, 0.9754, 0.7912], ["O", 0.7415, 0.1795, 0.7822], ["Ta", 0.7893, 0.6267, 0.9671], ["N", 0.9569, 0.169, 0.5613], ["O", 0.681, 0.1012, 0.4423], ["O", 0.0494, 0.8121, 0.9698], ["N", 0.2606, 0.8916, 0.0096], ["Ta", 0.6974, 0.5539, 0.6699], ["Ta", 0.484, 0.1164, 0.205], ["O", 0.2753, 0.9243, 0.5842], ["Ta", 0.2351, 0.4313, 0.7002], ["O", 0.2131, 0.2509, 0.1929], ["N", 0.1874, 0.7169, 0.1879], ["O", 0.4599, 0.5532, 0.4568], ["Ta", 0.2529, 0.7646, 0.586], ["Si", 0.0445, 0.531, 0.8984], ["O", 0.0119, 0.2008, 0.7795], ["Si", 0.2697, 0.8023, 0.2876], ["Ta", 0.7026, 0.3248, 0.8542], ["Ta", 0.1662, 0.8646, 0.8774], ["O", 0.5829, 0.9228, 0.5388], ["O", 0.8782, 0.5713, 0.0847], ["Ta", 0.884, 0.1298, 0.8447], ["N", 0.0963, 0.2511, 0.3711], ["O", 0.4743, 0.4456, 0.2686], ["Ta", 0.8842, 0.3845, 0.0755], ["Ta", 0.2475, 0.5919, 0.0987], ["Ta", 0.2392, 0.0566, 0.0177], ["O", 0.1549, 0.0231, 0.8676], ["Ta", 0.8215, 0.4554, 0.3332], ["O", 0.9333, 0.6036, 0.8695], ["O", 0.7634, 0.4493, 0.9542], ["O", 0.8067, 0.7875, 0.9261], ["O", 0.4162, 0.7316, 0.596], ["O", 0.5258, 0.0011, 0.3155], ["O", 0.1345, 0.3231, 0.6337], ["O", 0.3962, 0.6509, 0.066], ["O", 0.088, 0.5393, 0.4459], ["O", 0.5579, 0.2913, 0.4676], ["N", 0.1015, 0.0561, 0.1103], ["O", 0.6652, 0.672, 0.5485], ["O", 0.7637, 0.4174, 0.1882], ["O", 0.6711, 0.4849, 0.3956], ["O", 0.5306, 0.5395, 0.6676], ["Ta", 0.3964, 0.2797, 0.4809], ["O", 0.7072, 0.6154, 0.8087], ["O", 0.2146, 0.4849, 0.2263], ["O", 0.26, 0.7566, 0.4197], ["O", 0.6865, 0.9682, 0.9151], ["O", 0.7221, 0.8433, 0.7142], ["O", 0.3653, 0.3627, 0.6128], ["O", 0.1504, 0.5939, 0.9729], ["O", 0.31, 0.3917, 0.8342], ["O", 0.981, 0.4324, 0.2261], ["O", 0.5925, 0.8623, 0.1026], ["O", 0.3325, 0.433, 0.0627], ["O", 0.7161, 0.3971, 0.709], ["O", 0.7564, 0.0209, 0.1314], ["O", 0.3752, 0.1366, 0.5535], ["O", 0.4015, 0.7936, 0.2405], ["Si", 0.6535, 0.225, 0.3874], ["Ta", 0.9419, 0.2118, 0.4124], ["O", 0.328, 0.0695, 0.1633], ["O", 0.641, 0.6494, 0.0486], ["O", 0.9503, 0.8961, 0.1729], ["N", 0.5489, 0.3167, 0.8975], ["Ta", 0.5245, 0.7213, 0.1434], ["O", 0.9064, 0.2304, 0.1508], ["Ta", 0.3397, 0.3547, 0.2225], ["Ta", 0.4003, 0.3158, 0.9556], ["Ta", 0.7178, 0.8201, 0.5509], ["Si", 0.2591, 0.0566, 0.5511], ["N", 0.1899, 0.9236, 0.2643], ["O", 0.9424, 0.3868, 0.4299], ["O", 0.7223, 0.8839, 0.3923], ["O", 0.8784, 0.7827, 0.5255], ["Si", 0.0659, 0.2001, 0.6489], ["O", 0.3266, 0.1743, 0.9364], ["O", 0.8343, 0.2614, 0.9505], ["Ta", 0.1004, 0.417, 0.3426], ["Ta", 0.9151, 0.0626, 0.1435], ["O", 0.8795, 0.6024, 0.3723]]}, "structure_after_r2scan": {"lattice_angstrom": [[11.4, 0.098, 0.166], [0.098, 11.941, 0.027], [0.166, 0.027, 11.693]], "sites_fractional": [["Si", 0.6517, 0.9721, 0.0531], ["O", 0.4394, 0.2616, 0.1149], ["O", 0.6132, 0.2048, 0.2499], ["Si", 0.6235, 0.9787, 0.4144], ["O", 0.1157, 0.5003, 0.7822], ["O", 0.3931, 0.2175, 0.3181], ["O", 0.5397, 0.0586, 0.0643], ["O", 0.0176, 0.4183, 0.9776], ["O", 0.1647, 0.1032, 0.6374], ["O", 0.9801, 0.0871, 0.3084], ["O", 0.5709, 0.6417, 0.2747], ["O", 0.9224, 0.065, 0.9857], ["O", 0.2238, 0.0673, 0.4164], ["O", 0.2826, 0.3746, 0.393], ["Ta", 0.1607, 0.1129, 0.2754], ["Si", 0.4302, 0.5892, 0.5848], ["O", 0.2264, 0.7859, 0.7523], ["O", 0.8654, 0.5661, 0.6117], ["Si", 0.5457, 0.5285, 0.3485], ["Ta", 0.1004, 0.871, 0.1358], ["O", 0.0947, 0.7109, 0.5794], ["Si", 0.7769, 0.886, 0.8367], ["Ta", 0.9638, 0.6405, 0.5096], ["O", 0.7801, 0.2841, 0.376], ["O", 0.2928, 0.5617, 0.6263], ["O", 0.8803, 0.9733, 0.7944], ["O", 0.7414, 0.1822, 0.7843], ["Ta", 0.7901, 0.6246, 0.9636], ["N", 0.948, 0.1723, 0.5715], ["O", 0.6924, 0.0978, 0.4293], ["O", 0.0512, 0.8188, 0.9732], ["N", 0.2665, 0.8976, 0.0099], ["Ta", 0.6974, 0.5561, 0.6692], ["Ta", 0.4814, 0.1167, 0.2056], ["O", 0.2774, 0.9244, 0.5786], ["Ta", 0.2355, 0.4243, 0.699], ["O", 0.2058, 0.2638, 0.2008], ["N", 0.1854, 0.7237, 0.1878], ["O", 0.455, 0.5504, 0.4546], ["Ta", 0.252, 0.7687, 0.5839], ["Si", 0.0489, 0.5308, 0.9025], ["O", 0.0159, 0.1975, 0.7849], ["Si", 0.2664, 0.8063, 0.2865], ["Ta", 0.7072, 0.3284, 0.8505], ["Ta", 0.1709, 0.8693, 0.8803], ["O", 0.5845, 0.9326, 0.541], ["O", 0.8752, 0.5694, 0.0824], ["Ta", 0.8834, 0.1258, 0.8447], ["N", 0.0976, 0.2465, 0.3827], ["O", 0.4782, 0.4412, 0.2681], ["Ta", 0.8807, 0.3817, 0.0709], ["Ta", 0.2434, 0.5946, 0.105], ["Ta", 0.2398, 0.0577, 0.0156], ["O", 0.1547, 0.0248, 0.8719], ["Ta", 0.8271, 0.4542, 0.3314], ["O", 0.9368, 0.6024, 0.8679], ["O", 0.7657, 0.45, 0.9514], ["O", 0.8063, 0.7829, 0.9209], ["O", 0.4137, 0.7241, 0.592], ["O", 0.5238, 0.0068, 0.3193], ["O", 0.1329, 0.3192, 0.6352], ["O", 0.3945, 0.6503, 0.0732], ["O", 0.0899, 0.5315, 0.4473], ["O", 0.5593, 0.2827, 0.4606], ["N", 0.0986, 0.0603, 0.112], ["O", 0.6623, 0.6793, 0.5557], ["O", 0.7634, 0.4176, 0.1886], ["O", 0.6713, 0.486, 0.3962], ["O", 0.5288, 0.5368, 0.6651], ["Ta", 0.395, 0.275, 0.4791], ["O", 0.7041, 0.6151, 0.8074], ["O", 0.2175, 0.4897, 0.231], ["O", 0.2575, 0.761, 0.4177], ["O", 0.6897, 0.9662, 0.9182], ["O", 0.7265, 0.8489, 0.7138], ["O", 0.3709, 0.359, 0.6097], ["O", 0.1496, 0.5955, 0.9773], ["O", 0.3082, 0.3806, 0.8316], ["O", 0.984, 0.427, 0.2291], ["O", 0.6038, 0.8563, 0.1069], ["O", 0.3341, 0.4332, 0.0623], ["O", 0.7225, 0.4027, 0.7078], ["O", 0.7509, 0.026, 0.1327], ["O", 0.3755, 0.1336, 0.5484], ["O", 0.4014, 0.8007, 0.237], ["Si", 0.6572, 0.2194, 0.3777], ["Ta", 0.9388, 0.2117, 0.4214], ["O", 0.3173, 0.0777, 0.1703], ["O", 0.6371, 0.6474, 0.0434], ["O", 0.9463, 0.9072, 0.1771], ["N", 0.55, 0.3224, 0.8983], ["Ta", 0.5253, 0.7212, 0.1441], ["O", 0.9048, 0.2331, 0.1467], ["Ta", 0.3421, 0.3574, 0.2208], ["Ta", 0.3975, 0.3158, 0.9563], ["Ta", 0.7177, 0.8223, 0.5517], ["Si", 0.2598, 0.0539, 0.5466], ["N", 0.1846, 0.9252, 0.2652], ["O", 0.9412, 0.3837, 0.4347], ["O", 0.7204, 0.8801, 0.3896], ["O", 0.8793, 0.7807, 0.5184], ["Si", 0.0638, 0.1995, 0.651], ["O", 0.3288, 0.1739, 0.9398], ["O", 0.8353, 0.2635, 0.9483], ["Ta", 0.1039, 0.4091, 0.3468], ["Ta", 0.9117, 0.0697, 0.1457], ["O", 0.8829, 0.5971, 0.3704]]}, "run_times": ["r²SCAN and HSE06 on the channel's crystal in our DFT code (4 atoms): 11 s on 16 vCPUs (Intel Xeon).", "melt, quench and vibrations of the glass with PET-MAD, 6 runs (107 atoms): 1,890 to 1,976 s each on 4 vCPUs (AMD EPYC).", "r²SCAN relaxation of the glass in our DFT code, 6 runs (107 atoms): 198 to 569 s each on 16 vCPUs (Intel Xeon).", "levels of the glass in our DFT code, once with HSE06 and twice with dielectric-dependent PBE0, 6 runs (107 atoms): 287 to 673 s each on 16 vCPUs (Intel Xeon).", "melt and quench of the insulator on the channel with PET-MAD, 10 runs (283 atoms): 1,094 to 1,608 s each on 16 vCPUs (AMD EPYC).", "r²SCAN relaxation of the stack in our DFT code, 10 runs (373 atoms): 420 to 761 s each on 16 vCPUs (Intel Xeon)."]}